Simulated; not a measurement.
{"formula": "Sr2CeNpAs4", "space_group": "P2/m", "property": "band gap", "method": {"name": "HSE06, without phonons or spin–orbit coupling", "program": "dft", "known_error": "In our tests HSE06 closed several narrow gaps, of up to 0.3 eV, and an optical one of 0.75 eV. A zero can also be false where the real crystal has a lower symmetry."}, "notes": ["The run keeps the crystal's symmetry, so it could miss a gap that needs orbitals or charges to order.", "The remaining notes are on the crystal's structure and ground state.", "r²SCAN leaves the 4f electron of trivalent Ce at the Fermi level, which can make an insulator a metal. A partly filled 4f shell has several states in r²SCAN, and a calculation can end in one that is up to 0.1 eV per atom above the lowest.", "A partly filled 5f shell has several states in r²SCAN, and a calculation can end in one that is up to 0.1 eV per atom above the lowest, with another gap and another ranking of the magnetic orders.", "The ground state's moments on neptunium are the spins alone, without the orbital moments that spin–orbit coupling brings. The real moments on neptunium, and their order, may be quite different, or they may vanish.", "r²SCAN+rVV10 can choose the wrong magnetic order, or give one to a crystal that really has none."], "caution": "Some of these results are doubtful; see the notes after them.", "structure": {"cell": {"a": 7.427, "b": 4.286, "c": 7.477, "beta": 109.3}, "sites": [["Sr", "1a", 0, 0, 0], ["Sr", "1e", 0.5, 0.5, 0], ["Ce", "1f", 0, 0.5, 0.5], ["Np", "1g", 0.5, 0, 0.5], ["As", "2m", 0.2423, 0, 0.7196], ["As", "2n", 0.2625, 0.5, 0.2811]], "relaxed_in": "r²SCAN+rVV10", "starting_structure": "a calculated one from the Alexandria database"}, "values": {"band_gap_eV": 0.0}, "ground_state": {"method": "r²SCAN+rVV10", "program": "dft", "energy_above_hull_meV_per_atom": 2, "band_gap_eV": 0.58, "band_gap_with_spin_orbit_eV": 0.52, "magnetic_order": "antiferromagnetic"}, "notes_on_the_results": {"notes": ["HSE06's gap comes out well under the semilocal one, so its electrons may have settled in another state.", "The valence and conduction bands overlap, by at least 0.47 eV.", "The remaining notes are on the crystal's structure and ground state.", "Its Ce comes out tetravalent, with no moment, which is doubtful in a compound without N, O, F or Cl: in our tests Ce was trivalent in all 30 such compounds that had a gap and a measured structure, though most of their formulas ask for that. So the real crystal, if it exists, may have moments on Ce, and then a narrower gap or none, whatever the method's usual error."]}, "run_times": {"this_property": ["HSE06 single point with band energies, 2 runs (16 atoms, 18 k-points, bands at 6 k-points, spin-polarised): 27 to 43 min each on 16 vCPUs (AMD EPYC).", "PBEsol+U single point, 3 runs (16 atoms, 6 k-points, spin-polarised): 58 s to 2.7 min each on 4 vCPUs (Intel Xeon), summing to 4.7 min.", "PBEsol+U search for the lowest filling of the orbitals (16 atoms, 6 k-points, spin-polarised, light settings): 60 s on 4 vCPUs (Intel Xeon).", "Together these used 19 vCPU-hours."]}}